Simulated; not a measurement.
{"subject": "A step of wet etching: the Si–O bond of Si(CH₃)(OH)₂–OSiH₃, attacked in water by F⁻, with 1 further water molecule", "context": "The cluster is a free molecule that stands for one site of a low-k organosilicate, with no lattice to hold it. The etchant is met in ammonium fluoride and buffered HF. Clusters and etchants are crossed systematically, so this needn't be a workable etch, and one step's rate isn't a film's etch rate.", "cluster_smiles": "C[Si:1](O)(O)[O:2][SiH3]", "etchant_smiles": "[F-:3]", "numbered_atoms": "1 is the centre, 2 leaves it, and 3 or an atom like it attacks. Protons on N, O, S and halogens are free to move, so the names are of the starting forms.", "total_charge": -1, "method": {"search": "A learned potential (OrbMol-v2), with a correction for the solvent that we fitted to DFT, searched at random for the complexes, intermediates and saddles, with protons passing directly or by way of the other molecules. It kept only paths on which the named etchant breaks the named bond, though a water may bind the centre too, and which leave the cluster's other bonds whole. So an attack by another of the molecules, on another bond or on a capping group may be faster. Most of that search ran on a quicker network that we taught to copy the potential, which then refined the lowest. All structures are closed shells, so no path by way of radicals, or of the solid's own electrons and holes, was searched.", "structures_and_vibrations": "B3LYP-D4 in PySCF, in a C-PCM continuum of water with SMD's radii (but at least 2 Å for metals), then converged the lowest candidates, followed each saddle downhill to both its ends by relaxations in short steps, and gave the vibrations, by differences of its forces. Its basis is def2-SVP on H to F, and def2-TZVP on heavier atoms without the main groups' f functions, with diffuse functions on N, chalcogens and halogens. Every structure, vibration and energy here is from DFT or beyond. ", "energies": "Final energies are single points by PySCF, in the def2-TZVPD basis with density fitting, in SMD's continuum of water at 25 °C, with SMD18's radii for Br and I and at least 2 Å for each metal. Elements past Kr have def2's scalar-relativistic core potentials, and there is no other relativity, no spin–orbit coupling and no counterpoise correction. The second continuum is C-PCM, with 1.2 times the van der Waals radii (1.32 Å for H, and at least 2.4 Å for metals) and no surface tensions. The values in a vacuum are on the same structures. There most ions with two or more negative charges don't bind their last electrons, which only the basis holds in. CCSD(T) is a composite estimate of its basis limit in a vacuum, with ωB97M-V's solvation energy added: Hartree–Fock in quadruple zeta, MP2's correlation extrapolated from triple and quadruple zeta (both by PySCF), and Psi4's DLPNO-CCSD(T) less its local MP2 in triple zeta, with its normal cut-offs, but for a tight one on pairs and looser ones on triples. The bases are jun-cc-pV(n+d)Z for H, B to F and Al to Cl, cc-pwCVnZ for the d block, and aug-cc-pwCVnZ less its highest diffuse shell for the heavier p block, with core potentials from Cu on. The d block's outer cores and the heavier p block's d shells are correlated, and other cores are frozen. On 14 small reactions of ours, the local approximation was 0.014 eV (0.6% of their mean size) from canonical CCSD(T) on average, and at most 0.04 eV (3%), and bound every complex a little too weakly.", "charges_and_bond_orders": "Charges, Wiberg's bond orders (both in intrinsic atomic orbitals) and frontier levels are ωB97M-V's in SMD. Atoms are numbered by their lines in that point's own structure, and angles are in degrees.", "free_energies": "A free energy adds to each method's energy the zero-point and thermal terms of a rigid rotor and harmonic oscillator, with Grimme's free-rotor entropy for soft modes, at 1 mol/L. Each state is the lowest arrangement that was found for it, with no symmetry number or entropy of conformers, so values are for one bond. Changes of conformer and of hydrogen bonds, the moves of protons away from an intermediate's centre or within the reactants' and products' complexes, and a metal's uptake of water are all taken to be fast.", "barriers_and_rates": "The barrier is the largest rise in free energy along the path, from the separate reactants, their complex, or any intermediate that is reached before that rise's top. B3LYP-D4, with estimated thermal terms, judges which minima off the path are so reached. But where such a minimum seemed deep enough to raise the barrier, and its way in lay within about 30 kJ/mol of that top, ωB97M-V at 25 °C settles it for all methods. Every method's barrier is along the path that is lowest by ωB97M-V, which needn't be its own lowest. Rates are Eyring's, with no tunnelling or recrossing. The continuum is that of pure water at 25 °C at every temperature, which is a rough stand-in for a hot or concentrated bath, and its own entropy is counted in the energy. Bringing molecules together costs a gas's entropy here, so a barrier from the separate reactants probably grows too fast with temperature, by roughly 15 kJ/mol in 100 K, and these rates give no reliable activation energy."}, "known_errors": "These calculations missed their check against measurements, in every method. On 31 measured rates of molecules in water, ωB97M-V's barriers are 13 kJ/mol (17%) off on average, which is over a hundredfold in rate. It orders 49 of 53 clearly different pairs of molecules' rates rightly, but its differences are about as far off as the measured ones are large. Against 19 etch rates of Si, Ge and their compounds, each taken as one site's barrier, it's 27 kJ/mol (30%) off, and orders only 16 of 21 clear pairs rightly, so it doesn't predict selectivities. Its 22 activation energies are 30 kJ/mol (51%) too low on average. No molecule tested an oxidation, fluoride's attack on Si, or any bond of Si or Ge but Si–O, and nothing tested HfO₂, ZrO₂, a low-k film or any III–V compound but AlN. For Si–O bonds, ωB97M-V's barriers are 13 kJ/mol (19%) too high on average for four methylsiloxanes with H₃O⁺ and OH⁻, but 30 (30%) too low against six etch rates of silica. The continuum alone hydrates a small ion too weakly, so with few waters the separate reactants lie too high, by tens of kJ/mol where there are none, and the levels above them are too low. The barrier can still be much higher, with so little water to carry a proton or hydrate the group that leaves. In our own tests, three new searches in place of the one, with an earlier and less thorough way of following them up, moved 102 barriers by 4 kJ/mol (6%) on average, 13 of them by over 10, and by at most 26. Converging and vibrating the structures again in a triple-zeta basis on every atom moved 21 smaller cases' barriers by 1.2 kJ/mol (1.4%) on average, and by at most 4. The forces leave out the grid's response. Adding it, on a finer grid, moved 34 structures' free energies by 0.3 kJ/mol on average (0.4% of a typical barrier), and by at most 3.", "separate_reactants": {"about": "The zero of every level is the cluster alone at 1 mol/L, and the etchant together with its waters at 1 mol/L, each in the continuum.", "cluster": {"centre": "Si2", "centre's_charge": 1.86, "centre's_neighbours": [{"atoms": "Si2–O5", "group": "O(Si), which leaves", "length_ang": 1.635, "bond_order": 0.72, "charge": -1.02, "hydrogen_bonds_accepted": 0}, {"atoms": "Si2–C1", "group": "CH₃", "length_ang": 1.839, "bond_order": 0.8, "charge": -0.94, "angle_from_the_leaving_atom": 112}, {"atoms": "Si2–O3", "group": "OH", "length_ang": 1.648, "bond_order": 0.75, "charge": -0.91, "hydrogen_bonds_accepted": 0, "angle_from_the_leaving_atom": 110}, {"atoms": "Si2–O4", "group": "OH", "length_ang": 1.653, "bond_order": 0.74, "charge": -0.92, "hydrogen_bonds_accepted": 0, "angle_from_the_leaving_atom": 104}], "highest_filled_eV": -10.98, "lowest_empty_eV": 0.73}, "etchant_with_its_waters": {"molecules": "F⁻ + H₂O", "highest_filled_eV": -10.599}}, "mechanism": "associative: the centre takes a new group, and the bond breaks afterwards", "lowest_path_found": [{"point": "the reactants' complex", "molecules": "Si₂CH₈O₃ + F⁻ + H₂O", "free_energy_at_25_C_kJ_per_mol": {"ωB97M-V": -15.6, "PBE0-D3(BJ)": -19.3, "r²SCAN-D4": -24.4, "LC-ωPBE-D3(BJ)": -12.4, "CCSD(T)": -15.0, "ωB97M-V in C-PCM": -17.6}, "energy_without_thermal_terms_by_ωB97M-V_kJ_per_mol": -62.8, "centre": "Si2", "centre's_charge": 1.82, "centre's_neighbours": [{"atoms": "Si2–O5", "group": "O(Si), which leaves", "length_ang": 1.655, "bond_order": 0.68, "charge": -1.02, "hydrogen_bonds_accepted": 0}, {"atoms": "Si2–C1", "group": "CH₃", "length_ang": 1.842, "bond_order": 0.81, "charge": -0.93, "angle_from_the_leaving_atom": 109}, {"atoms": "Si2–O3", "group": "OH", "length_ang": 1.636, "bond_order": 0.79, "charge": -0.97, "hydrogen_bonds_accepted": 0, "angle_from_the_leaving_atom": 109}, {"atoms": "Si2–O4", "group": "OH", "length_ang": 1.649, "bond_order": 0.76, "charge": -0.95, "hydrogen_bonds_accepted": 0, "angle_from_the_leaving_atom": 108}], "imaginary_modes_counted_as_real_per_cm": ["14i"]}, {"point": "saddle 1", "what": "Between the two ends of its descents, Si2–F7 forms.", "unstable_mode_per_cm": "145i", "that_mode_mostly_changes": ["Si2–F7"], "free_energy_at_25_C_kJ_per_mol": {"ωB97M-V": 10.9, "PBE0-D3(BJ)": 18.1, "r²SCAN-D4": 8.6, "LC-ωPBE-D3(BJ)": 20.5, "CCSD(T)": 12.3, "ωB97M-V in C-PCM": 14.1}, "energy_without_thermal_terms_by_ωB97M-V_kJ_per_mol": -36.6, "centre": "Si2", "centre's_charge": 1.81, "centre's_neighbours": [{"atoms": "Si2–O5", "group": "O(Si), which leaves", "length_ang": 1.691, "bond_order": 0.62, "charge": -1.04, "hydrogen_bonds_accepted": 0}, {"atoms": "Si2–C1", "group": "CH₃", "length_ang": 1.861, "bond_order": 0.78, "charge": -0.93, "angle_from_the_leaving_atom": 102}, {"atoms": "Si2–O3", "group": "OH", "length_ang": 1.67, "bond_order": 0.72, "charge": -0.93, "hydrogen_bonds_accepted": 0, "angle_from_the_leaving_atom": 97}, {"atoms": "Si2–O4", "group": "OH", "length_ang": 1.671, "bond_order": 0.72, "charge": -0.92, "hydrogen_bonds_accepted": 0, "angle_from_the_leaving_atom": 97}, {"atoms": "Si2–F7", "group": "F", "length_ang": 2.209, "bond_order": 0.21, "charge": -0.71, "hydrogen_bonds_accepted": 1, "angle_from_the_leaving_atom": 174}]}, {"point": "intermediate 1", "what": "an adduct", "molecules": "Si₂CH₈O₃F⁻ + H₂O", "free_energy_at_25_C_kJ_per_mol": {"ωB97M-V": 1.8, "PBE0-D3(BJ)": 9.8, "r²SCAN-D4": 0.1, "LC-ωPBE-D3(BJ)": 11.5, "CCSD(T)": 0.1, "ωB97M-V in C-PCM": 3.0}, "energy_without_thermal_terms_by_ωB97M-V_kJ_per_mol": -48.7, "centre": "Si2", "centre's_charge": 1.81, "centre's_neighbours": [{"atoms": "Si2–O5", "group": "O(Si), which leaves", "length_ang": 1.78, "bond_order": 0.5, "charge": -1.02, "hydrogen_bonds_accepted": 1}, {"atoms": "Si2–C1", "group": "CH₃", "length_ang": 1.878, "bond_order": 0.75, "charge": -0.93, "angle_from_the_leaving_atom": 95}, {"atoms": "Si2–O3", "group": "OH", "length_ang": 1.695, "bond_order": 0.69, "charge": -0.91, "hydrogen_bonds_accepted": 0, "angle_from_the_leaving_atom": 89}, {"atoms": "Si2–O4", "group": "OH", "length_ang": 1.695, "bond_order": 0.69, "charge": -0.93, "hydrogen_bonds_accepted": 0, "angle_from_the_leaving_atom": 89}, {"atoms": "Si2–F7", "group": "F", "length_ang": 1.801, "bond_order": 0.43, "charge": -0.69, "hydrogen_bonds_accepted": 0, "angle_from_the_leaving_atom": 175}], "imaginary_modes_counted_as_real_per_cm": ["29i"]}, {"point": "saddle 2", "what": "Between the two ends of its descents, Si2–O5 breaks.", "unstable_mode_per_cm": "101i", "that_mode_mostly_changes": ["Si2–O5"], "free_energy_at_25_C_kJ_per_mol": {"ωB97M-V": 23.9, "PBE0-D3(BJ)": 26.9, "r²SCAN-D4": 17.5, "LC-ωPBE-D3(BJ)": 34.7, "CCSD(T)": 21.7, "ωB97M-V in C-PCM": 24.6}, "energy_without_thermal_terms_by_ωB97M-V_kJ_per_mol": -22.9, "centre": "Si2", "centre's_charge": 1.87, "centre's_neighbours": [{"atoms": "Si2–O5", "group": "O(Si), which leaves", "length_ang": 2.446, "bond_order": 0.16, "charge": -1.07, "hydrogen_bonds_accepted": 1}, {"atoms": "Si2–C1", "group": "CH₃", "length_ang": 1.854, "bond_order": 0.79, "charge": -0.94, "angle_from_the_leaving_atom": 87}, {"atoms": "Si2–O3", "group": "OH", "length_ang": 1.655, "bond_order": 0.74, "charge": -0.93, "hydrogen_bonds_accepted": 0, "angle_from_the_leaving_atom": 77}, {"atoms": "Si2–O4", "group": "OH", "length_ang": 1.655, "bond_order": 0.74, "charge": -0.93, "hydrogen_bonds_accepted": 0, "angle_from_the_leaving_atom": 77}, {"atoms": "Si2–F7", "group": "F", "length_ang": 1.65, "bond_order": 0.57, "charge": -0.62, "hydrogen_bonds_accepted": 0, "angle_from_the_leaving_atom": 170}]}, {"point": "the products' complex", "molecules": "SiCH₅O₂F + SiH₃O⁻ + H₂O", "free_energy_at_25_C_kJ_per_mol": {"ωB97M-V": -0.6, "PBE0-D3(BJ)": -6.8, "r²SCAN-D4": -16.1, "LC-ωPBE-D3(BJ)": 7.7, "CCSD(T)": -3.2, "ωB97M-V in C-PCM": -1.9}, "energy_without_thermal_terms_by_ωB97M-V_kJ_per_mol": -46.2, "centre": "Si2", "centre's_charge": 1.88, "centre's_neighbours": [{"atoms": "Si2–O5", "group": "O(Si), which leaves", "length_ang": 3.612, "bond_order": 0, "charge": -1.07, "hydrogen_bonds_accepted": 2}, {"atoms": "Si2–C1", "group": "CH₃", "length_ang": 1.839, "bond_order": 0.81, "charge": -0.95}, {"atoms": "Si2–O3", "group": "OH", "length_ang": 1.619, "bond_order": 0.83, "charge": -0.97, "hydrogen_bonds_accepted": 0}, {"atoms": "Si2–O4", "group": "OH", "length_ang": 1.635, "bond_order": 0.79, "charge": -0.95, "hydrogen_bonds_accepted": 0}, {"atoms": "Si2–F7", "group": "F", "length_ang": 1.641, "bond_order": 0.58, "charge": -0.61, "hydrogen_bonds_accepted": 0}]}], "barrier": {"at_25_C_kJ_per_mol": {"ωB97M-V": 39.5, "PBE0-D3(BJ)": 46.3, "r²SCAN-D4": 41.9, "LC-ωPBE-D3(BJ)": 47.1, "CCSD(T)": 36.7, "ωB97M-V in C-PCM": 42.2}, "range_over_the_methods_kJ_per_mol": 10.4, "that_range_as_percent_of_ωB97M-V's_barrier": 26, "by_ωB97M-V_it_runs": "from the reactants' complex to saddle 2", "its_parts_by_ωB97M-V_kJ_per_mol": {"energy_in_a_vacuum": 5.2, "the_continuum": 34.7, "zero_point_energy": -1.6, "thermal_enthalpy": -0.2, "minus_T_times_entropy": 1.4}, "the_same_rise_by_the_structures'_B3LYP-D4_kJ_per_mol": 59.8}, "rates": [{"celsius": 25, "barrier_by_ωB97M-V_kJ_per_mol": 39.5, "log10_of_the_rate_per_second_with_1_mol_per_L_of_etchant": {"ωB97M-V": 5.9, "PBE0-D3(BJ)": 4.7, "r²SCAN-D4": 5.5, "LC-ωPBE-D3(BJ)": 4.5, "CCSD(T)": 6.4, "ωB97M-V in C-PCM": 5.4}, "log10_of_the_dilute_rate_constant_from_the_separate_reactants_by_ωB97M-V_L_per_mol_s": 8.6}, {"celsius": 80, "barrier_by_ωB97M-V_kJ_per_mol": 39.7, "log10_of_the_rate_per_second_with_1_mol_per_L_of_etchant": {"ωB97M-V": 7.0, "PBE0-D3(BJ)": 6.0, "r²SCAN-D4": 6.6, "LC-ωPBE-D3(BJ)": 5.9, "CCSD(T)": 7.4, "ωB97M-V in C-PCM": 6.6}}], "net_reaction": {"about": "That bond's reaction with the neutral reagent, between separate molecules in the continuum with no explicit water, each at 1 mol/L but for water, which is pure. Against eight measured equilibria, ωB97M-V's net reactions are 28 kJ/mol (109%) too favourable for the four in which HF replaces a borate's OH, and 6 (47%) off on average for the rest. Against the NBS tables (Wagman et al., J. Phys. Chem. Ref. Data 11, Suppl. 2, 1982), ωB97M-V in SMD hydrates a lone HF 14 kJ/mol (43%) too weakly, and a water 4 kJ/mol (16%) too strongly, which by itself makes the side with HF too high.", "smiles": "C[Si](O)(O)O[SiH3] + F >> C[Si](O)(O)F + O[SiH3]", "free_energy_at_25_C_kJ_per_mol": {"ωB97M-V": -34.7, "PBE0-D3(BJ)": -32.7, "r²SCAN-D4": -36.9, "LC-ωPBE-D3(BJ)": -32.0, "CCSD(T)": -32.4, "ωB97M-V in C-PCM": -31.3}, "energy_without_thermal_terms_by_ωB97M-V_kJ_per_mol": -27.6}, "starts_in_the_search": 11884, "series": ["Si–OSiH₃, with OH or CH₃ on the centre, in which what changes is the number of CH₃ groups on the centre", "Si(OH)₂R–OSiH₃, in which what changes is the group R on the centre", "Si(CH₃)(OH)₂–OSiH₃ with each etchant"], "structures_ang": {"the separate cluster": ["C -0.397 -0.706 -1.971", "Si 0.187 -0.639 -0.228", "O 1.637 -1.423 -0.179", "O -0.876 -1.294 0.856", "O 0.368 0.902 0.288", "Si 0.000 2.008 1.450", "H -0.552 -1.749 -2.290", "H -1.351 -0.166 -2.078", "H 0.341 -0.245 -2.646", "H 2.095 -1.509 0.671", "H -1.137 -2.221 0.750", "H 0.542 1.575 2.761", "H 0.614 3.298 1.059", "H -1.471 2.168 1.558"], "the reactants' complex": ["C -1.027 0.756 -2.546", "Si -0.346 0.055 -0.984", "O -1.340 -1.101 -0.392", "O 1.163 -0.541 -1.277", "O -0.203 1.266 0.135", "Si -0.108 1.628 1.732", "F -0.392 -2.390 1.529", "O 2.014 -1.798 0.978", "H -2.024 1.192 -2.374", "H -0.369 1.549 -2.936", "H -1.122 -0.024 -3.318", "H -0.998 -1.649 0.401", "H 1.590 -0.995 -0.503", "H 1.133 1.066 2.322", "H -0.090 3.104 1.871", "H -1.278 1.081 2.464", "H 1.082 -2.056 1.272", "H 2.315 -1.144 1.626"], "saddle 1": ["C 0.200 -0.790 -1.389", "Si 0.066 0.389 0.045", "O 1.147 1.660 0.106", "O -0.510 -0.186 1.505", "O -1.302 1.291 -0.372", "Si -2.485 2.114 0.395", "F 1.860 -0.661 0.793", "O 2.536 -3.050 0.090", "H -0.006 -1.821 -1.060", "H 1.211 -0.779 -1.823", "H -0.523 -0.533 -2.179", "H 2.017 1.326 0.375", "H 0.181 -0.705 1.946", "H -3.510 1.194 0.956", "H -1.951 2.945 1.507", "H -3.148 3.009 -0.586", "H 2.259 -2.123 0.342", "H 1.958 -3.281 -0.652"], "intermediate 1": ["C 0.016 2.005 -0.308", "Si -0.793 0.322 -0.513", "O -0.624 -0.527 -1.971", "O -1.785 -0.278 0.724", "O 0.568 -0.604 0.165", "Si 1.382 -1.917 -0.352", "F -2.252 1.111 -1.216", "O 0.997 0.116 2.757", "H 0.082 2.511 -1.286", "H -0.603 2.649 0.339", "H 1.026 1.955 0.123", "H -1.295 -0.276 -2.621", "H -2.688 0.059 0.643", "H 2.319 -2.325 0.731", "H 2.197 -1.651 -1.568", "H 0.497 -3.079 -0.639", "H 0.124 0.076 3.175", "H 0.832 -0.147 1.817"], "saddle 2": ["C 1.350 1.417 0.982", "Si -0.430 1.466 0.469", "O -1.507 0.592 1.373", "O -0.754 1.625 -1.147", "O -0.118 -0.809 -0.374", "Si 1.184 -1.749 -0.392", "F -0.923 2.969 0.938", "O -2.425 -1.631 -1.353", "H 1.532 0.598 1.694", "H 2.006 1.261 0.112", "H 1.641 2.363 1.465", "H -1.381 -0.350 1.156", "H -0.568 0.766 -1.570", "H 1.721 -2.051 0.974", "H 0.913 -3.080 -1.026", "H 2.333 -1.162 -1.154", "H -1.542 -1.325 -0.982", "H -3.033 -0.900 -1.166"], "the products' complex": ["C -1.067 1.926 2.552", "Si 0.050 0.898 1.512", "O -0.131 1.198 -0.069", "O -0.100 -0.684 1.899", "O 0.681 -0.494 -1.761", "Si -0.033 -0.712 -3.188", "F 1.585 1.319 1.909", "O 0.806 -2.366 0.030", "H -0.907 2.997 2.352", "H -2.122 1.689 2.339", "H -0.881 1.744 3.622", "H 0.200 0.516 -0.781", "H 0.256 -1.361 1.256", "H -1.282 0.101 -3.339", "H -0.433 -2.137 -3.418", "H 0.842 -0.340 -4.345", "H 1.736 -2.609 0.153", "H 0.800 -1.685 -0.724"]}, "run_times": ["search by a learned potential (OrbMol-v2) plus a model of solvation, 2 runs (14 to 18 atoms): 100 to 1,283 s each on 16 vCPUs (AMD EPYC, Intel Xeon).", "convergence of saddles, with the descents to their ends, by B3LYP-D4 in C-PCM water, in PySCF, 2 runs (18 atoms): 267 to 285 s each on 8 vCPUs (AMD EPYC).", "relaxation of the lowest candidates by B3LYP-D4 in C-PCM water, in PySCF, 3 runs (18 atoms): 175 to 219 s each on 8 vCPUs (AMD EPYC).", "vibrations by B3LYP-D4 in C-PCM water, in PySCF, 5 runs (18 atoms): 221 to 283 s each on 16 vCPUs (AMD EPYC, Intel Xeon).", "relaxation of the lowest candidates by B3LYP-D4 in C-PCM water, in PySCF, 5 runs (2 to 14 atoms): 12 to 193 s each on 4 vCPUs (AMD EPYC).", "vibrations by B3LYP-D4 in C-PCM water, in PySCF, 5 runs (2 to 14 atoms): 7 to 393 s each on 4 vCPUs (AMD EPYC, Intel Xeon).", "search by a learned potential (OrbMol-v2) plus a model of solvation, 4 runs (2 to 10 atoms): 11 to 195 s each on 4 vCPUs (AMD EPYC).", "def2-TZVPD single points in PySCF, in four functionals in SMD water, and in ωB97M-V also in C-PCM and a vacuum, 10 runs (2 to 18 atoms): 11 to 442 s each on 4 vCPUs (AMD EPYC, Intel Xeon)."]}